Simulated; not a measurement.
{"formula": "Ba2SmInTe5", "space_group": "Cmc2_1", "property": "the gap and the moments in a hybrid functional", "method": {"name": "a hybrid functional, starting from the crystal as relaxed in r²SCAN+rVV10", "program": "dft", "settings": {"hybrid": "B3LYP"}, "run_in": "B3LYP", "as_run": ["The DFT code calculated the crystal as relaxed in r²SCAN+rVV10, with no atom moved, in B3LYP, which has 20% exact exchange at every range, with parameters fitted to molecules."], "in_general": "Bands and any moments are made self-consistent in the hybrid from the ground state's magnetic order, with atoms held and without spin–orbit coupling. The less a crystal screens, the more exact exchange it needs. In our tests against 125 nonmagnetic solids' measured gaps, HSE06 was mostly nearer where PBE0 gave under 5 eV, which averaged 0.5 too wide. PBE0 was nearer above. Beyond 6.5 eV both fell short. The DFT code gives the levels and the moments, and our own scripts find the band edges among them.", "caveats": ["The 4f electrons of Sm are held in the core, so these bands lack their levels, some of which may really lie inside a gap.", "Spin–orbit coupling, which is left out, may narrow this gap. In our tests on 257 tellurides, pooled over methods from PBE and r²SCAN to hybrids and G₀W₀, it took 0.2 eV off the gap in the median, and up to 0.6.", "Our PAW files hold the 4f electrons of Sm in the core, as those of a trivalent ion, so its 4f moments and levels are left out unless a method treats that shell by name."]}, "notes": ["The DFT code calculated the crystal as relaxed in r²SCAN+rVV10, with no atom moved, in B3LYP, which has 20% exact exchange at every range, with parameters fitted to molecules.", "The 4f electrons of Sm are held in the core, so these bands lack their levels, some of which may really lie inside a gap."], "structure": {"cell": {"a": 4.571, "b": 20.313, "c": 14.19}, "sites": [["Ba", "4a", 0, 0.1186, 0], ["Ba", "4a", 0, 0.1292, 0.3657], ["Sm", "4a", 0, 0.2091, 0.6646], ["In", "4a", 0, 0.4437, 0.2482], ["Te", "4a", 0, 0.0474, 0.6315], ["Te", "4a", 0, 0.2923, 0.018], ["Te", "4a", 0, 0.3107, 0.3204], ["Te", "4a", 0, 0.358, 0.6808], ["Te", "4a", 0, 0.4959, 0.9205]], "relaxed_in": "r²SCAN+rVV10", "starting_structure": "a measured one from the Crystallography Open Database"}, "values": {"band_gap_by_B3LYP_in_eV": 1.68}, "notes_on_the_results": {"notes": ["Band gap (B3LYP): 1.68 eV, direct, at Γ. Spin–orbit coupling, which is left out, may narrow this gap. In our tests on 257 tellurides, pooled over methods from PBE and r²SCAN to hybrids and G₀W₀, it took 0.2 eV off the gap in the median, and up to 0.6. r²SCAN+rVV10's own gap is 1.01 eV, and direct."]}, "run_times": {"this_calculation": ["B3LYP single point with band energies (18 atoms, 24 k-points, bands at 2 k-points): 9.2 min on 32 vCPUs (Intel Xeon)."]}}